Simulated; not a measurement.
{"formula": "Ti2VGaC", "space_group": "P4/mmm", "property": "Bader charges", "method": {"name": "r²SCAN, with Bader's analysis of the density", "program": "our DFT code", "known_error": "In our tests on over 100 crystals, our DFT code's and VASP's mean charges of an element differed by 0.01 e in the median, and by about 0.3 e at most, in perchlorates, where our DFT code's match a calculation with all the electrons."}, "notes": ["A Bader charge is not an oxidation state: in a salt it's usually smaller, and in an alloy it also counts how the atoms share the space.", "Our own script averages the atoms' charges, and gives any maximum of the density on a bond between two like atoms of a non-metal or metalloid to those atoms.", "Electrons between the atoms, as in an electride, count as an atom's unless the density has a maximum there.", "The remaining notes are on the crystal's structure and ground state.", "r²SCAN can give a metal moments that are too large, or that the real one lacks, and can choose the wrong order."], "structure": {"cell": {"a": 4.165, "c": 3.963}, "sites": [["Ti", "2e", 0, 0.5, 0.5], ["V", "1a", 0, 0, 0], ["Ga", "1c", 0.5, 0.5, 0], ["C", "1b", 0, 0, 0.5]], "relaxed_in": "r²SCAN", "starting_structure": "a calculated one from the Alexandria database"}, "values": {"mean_charges_e": {"Ti": 1.37, "V": 0.9, "Ga": -1.38, "C": -2.25}, "mean_basin_volumes_Å3": {"Ti": 10.5, "V": 11.9, "Ga": 23.1, "C": 12.8}}, "ground_state": {"method": "r²SCAN", "program": "our DFT code", "energy_above_hull_meV_per_atom": 70, "magnetic_order": "antiferromagnetic"}, "run_times": {"this_property": ["Our DFT code, r²SCAN single point with Bader charges (10 atoms, 648 k-points, spin-polarised): 68 s on 4 vCPUs (Intel Xeon)."]}}